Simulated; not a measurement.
{"formula": "EuZnGe", "space_group": "P6_3/mmc", "property": "Mössbauer parameters", "of": {"nucleus": "151Eu"}, "method": {"name": "r²SCAN", "program": "dft", "known_error": "In our tests its isomer shifts missed 26 measured ones by 1.3 mm/s on average, of a range of 14."}, "notes": ["The parameters are for atoms at rest. Velocities are for the γ ray of 21.54 keV. The coupling is eQVzz, for the ground level's tabulated quadrupole moment Q of +903 mb (Stone, IAEA, INDC(NDS)-0833, 2021).", "The isomer shift is against EuF₃, from the density at the nucleus by a straight line that is fitted to the measured shifts of 26 sites. It spreads the shifts of Eu(II) about half as widely again as they are measured. For Eu(III) it has held only in oxides and a fluoride. Beside Cl and Br, r²SCAN left that ion partly divalent, and its shift 4 mm/s too low. We haven't compared this nucleus's calculated couplings with measured ones.", "Spin–orbit coupling is left out, which can move the gradients at and beside Eu. In our tests it moved some heavy elements' by next to nothing, and Bi's in Bi₂Se₃ by over half.", "The gradients are those of the magnetic state, whose order, uneven filling of the orbitals or slight distortion can give a site a gradient or an asymmetry that the structure's symmetry forbids.", "In a metal, Eu that is really trivalent or of intermediate valence can come out too nearly divalent, with a shift that is several mm/s too low.", "The remaining notes are on the crystal's structure and ground state.", "r²SCAN puts Eu's filled 4f levels too high, which narrows the gap of a compound of divalent Eu or closes it, and its volume can be 5% too small.", "r²SCAN can choose the wrong magnetic order in a metal."], "values": {"sites": {"Eu": {"isomer_shift_mm_per_s": -9.1, "quadrupole_coupling_mm_per_s": -0.48, "Vzz_1e21_V_per_m2": -0.38, "asymmetry": 0, "Vzz_axis": "along c"}}}, "structure": {"cell": {"a": 4.279, "c": 8.6}, "sites": [["Eu", "2a", 0, 0, 0], ["Zn", "2c", "1/3", "2/3", 0.25], ["Ge", "2d", "1/3", "2/3", 0.75]], "relaxed_in": "r²SCAN", "starting_structure": "a calculated one from the Materials Project"}, "ground_state": {"method": "r²SCAN", "program": "dft", "energy_above_hull_meV_per_atom": 0, "magnetic_order": "ferromagnetic"}, "notes_on_the_results": {"notes": ["No hyperfine field is given, since in our tests at Eu and Gd its contact part was 3 to 8 times the whole measured field."]}, "run_times": {"this_property": ["r²SCAN single point with electric field gradients, 2 runs (6 atoms, spin-polarised): 24 s (1,800 k-points) and 38 s (3,610 k-points) on 16 vCPUs (AMD EPYC)."]}}